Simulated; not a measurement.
{"formula": "Ba2InGe", "space_group": "P2_1/m", "property": "electric field gradients and quadrupole couplings", "method": {"name": "r²SCAN", "program": "dft", "known_error": "In our tests on 74 crystals, none a known magnet or with a U, 83 quadrupole couplings lay typically 10% from the measured ones, but small ones can be far off, and in four salts with nearly degenerate d orbitals Fe's Mössbauer splittings were mostly 1.6 to 3 times too large."}, "notes": ["The gradients are for atoms at rest. Vzz is the tensor's principal value of largest size. A coupling is the size of eQVzz/h, for the isotope's tabulated quadrupole moment Q (Stone, IAEA, INDC(NDS)-0833, 2021). A site's number counts its element's sites in the structure's order.", "Spin–orbit coupling is left out, which can move the gradients at and beside In. In our tests it moved some heavy elements' by next to nothing, and Bi's in Bi₂Se₃ by over half.", "The gradients are those of the magnetic state, whose order, uneven filling of the orbitals or slight distortion can give a site a gradient or an asymmetry that the structure's symmetry forbids. Where it makes a site's atoms differ, the largest is given. An NQR line leaves out the hyperfine field of that order, which would split it.", "The remaining notes are on the crystal's structure and ground state.", "r²SCAN can choose the wrong magnetic order, or give one to a crystal that really has none."], "caution": "The crystal's structure or ground state is in some doubt; see the notes after the results.", "values": {"sites": {"Ba1": {"Vzz_1e21_V_per_m2": -2.19, "asymmetry": 0.75, "isotope": "137Ba", "quadrupole_coupling_size_MHz": 12.5, "highest_NQR_line_MHz": 6.8}, "Ba2": {"Vzz_1e21_V_per_m2": 1.96, "asymmetry": 0.55, "isotope": "137Ba", "quadrupole_coupling_size_MHz": 11.2, "highest_NQR_line_MHz": 5.87}, "In": {"Vzz_1e21_V_per_m2": -6.21, "asymmetry": 0.1, "Vzz_axis": "at 53° to its shortest bond (to Ge)", "isotope": "115In", "quadrupole_coupling_size_MHz": 116, "highest_NQR_line_MHz": 19.3}, "Ge": {"Vzz_1e21_V_per_m2": -5.67, "asymmetry": 0.44, "isotope": "73Ge", "quadrupole_coupling_size_MHz": 26.9, "highest_NQR_line_MHz": 4.41}}}, "structure": {"cell": {"a": 6.889, "b": 4.576, "c": 9.978, "beta": 107.75}, "sites": [["Ba", "2e", 0.1944, 0.25, 0.4229], ["Ba", "2e", 0.7186, 0.25, 0.9378], ["In", "2e", 0.6469, 0.25, 0.2819], ["Ge", "2e", 0.1522, 0.25, 0.7849]], "relaxed_in": "r²SCAN", "starting_structure": "a calculated one from the Alexandria database"}, "ground_state": {"method": "r²SCAN", "program": "dft", "energy_above_hull_meV_per_atom": 22, "magnetic_order": "antiferromagnetic"}, "notes_on_the_results": {"notes": ["By Löwdin's projections, In's p orbital along the axis of Vzz holds 0.80 electrons, and the two across it 0.68 each on average. These counts move charge from anions to cations, so they compare only between sites with like neighbours, and to about 0.03 electron. In our tests an imbalance of under 0.2 electron followed the gradient poorly.", "The remaining notes are on the crystal's structure and ground state.", "In r²SCAN, a gap as narrow as this crystal's is often half the real one, or less."]}, "run_times": {"this_property": ["r²SCAN single point with electric field gradients (8 atoms, 140 k-points, spin-polarised): 37 s on 16 vCPUs (AMD EPYC).", "r²SCAN single point (8 atoms, 140 k-points, spin-polarised): 45 s on 16 vCPUs (AMD EPYC).", "Together these used 22 vCPU-minutes."]}}